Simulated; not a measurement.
{"series": "Rh adatoms at steps of Pt", "what_changes": "the step", "about": "These values are gathered from the members' own records, and the series may have further members that aren't given here. A pair of members is compared in the methods that have both. The methods disagree on it if two put it in opposite orders, each by more than any stated margin, and it's otherwise too close to tell if one is within that margin. Signs are counted likewise. A percentage is null where the mean size is within the margin. Agreement between methods doesn't show that they're right.", "quantities": [{"quantity": "barrier for hopping along the step's foot, in eV", "methods_and_checks": ["Plane-wave PAW in the DFT code. Sites and paths were searched on a learned potential that was corrected to each member's first method, and were converged in every semilocal one, while any hybrid's values are single points. The steps lie only four to six rows apart, and wider terraces weren't tried. That, the slab's thinness and its k-mesh can each move a small value by a large part of itself. A barrier for hopping is the highest saddle on the lowest route that was found from the adatom's lowest site to a copy of it, less that site's energy. Against 5 measured barriers along steps, r²SCAN+rVV10's median error is 35% (0.27 eV), and against 10 measured Ehrlich–Schwoebel barriers it is 0.15 eV (120% of their mean size), with 0.68 eV the worst. PBEsol's are 39% and 136%, and RPBE's 30% and 98%. Always guessing the median measured value would err by 18% and 0.05 eV (44%), so both miss our marks. It was noticed afterwards that one measured descent probably counts from a trap at the step's brink. Counted so, r²SCAN+rVV10's median error falls to 0.10 eV (85%), which still misses. Real steps have kinks, at which descent can be easier."], "members": [{"member": "a B step (with a triangular microfacet) of Pt(111)", "note": "Its own record lists a doubt.", "PBEsol": 0.579, "r²SCAN+rVV10": 0.48, "RPBE": 0.419}, {"member": "a close-packed step of Pt(100)", "note": "Its own record lists a doubt.", "r²SCAN+rVV10": 0.744, "PBEsol": 0.84, "RPBE": 0.695}, {"member": "an A step (with a square microfacet) of Pt(111)", "note": "Its own record lists a doubt.", "PBEsol": 0.937, "r²SCAN+rVV10": 0.783, "RPBE": 0.778}], "agreement": {"margin": 0.02, "all methods": {"on_each_member's_sign": {"agree": 3, "disagree": 0}, "on_each_pair's_order": {"agree": 3, "disagree": 0}}, "r²SCAN+rVV10 against PBEsol": {"on_each_member's_sign": {"agree": 3, "disagree": 0}, "on_each_pair's_order": {"agree": 3, "disagree": 0}, "mean_difference": -0.116, "mean_absolute_difference_as_percent_of_the_mean_size": 14.8, "mean_absolute_difference_in_changes_between_members_as_percent_of_their_mean_size": 16.2}, "RPBE against PBEsol": {"on_each_member's_sign": {"agree": 3, "disagree": 0}, "on_each_pair's_order": {"agree": 3, "disagree": 0}, "mean_difference": -0.155, "mean_absolute_difference_as_percent_of_the_mean_size": 19.7, "mean_absolute_difference_in_changes_between_members_as_percent_of_their_mean_size": 4.2}}}, {"quantity": "Ehrlich–Schwoebel barrier, by a hop, in eV", "methods_and_checks": ["Plane-wave PAW in the DFT code. Sites and paths were searched on a learned potential that was corrected to each member's first method, and were converged in every semilocal one, while any hybrid's values are single points. The steps lie only four to six rows apart, and wider terraces weren't tried. That, the slab's thinness and its k-mesh can each move a small value by a large part of itself. An Ehrlich–Schwoebel barrier is the descent's saddle less that of the terrace's hop. Against 5 measured barriers along steps, r²SCAN+rVV10's median error is 35% (0.27 eV), and against 10 measured Ehrlich–Schwoebel barriers it is 0.15 eV (120% of their mean size), with 0.68 eV the worst. PBEsol's are 39% and 136%, and RPBE's 30% and 98%. Always guessing the median measured value would err by 18% and 0.05 eV (44%), so both miss our marks. It was noticed afterwards that one measured descent probably counts from a trap at the step's brink. Counted so, r²SCAN+rVV10's median error falls to 0.10 eV (85%), which still misses. Real steps have kinks, at which descent can be easier."], "members": [{"member": "a B step (with a triangular microfacet) of Pt(111)", "note": "Its own record lists a doubt.", "PBEsol": 0.291, "r²SCAN+rVV10": 0.332, "RPBE": 0.211}, {"member": "a close-packed step of Pt(100)", "note": "Its own record lists a doubt.", "r²SCAN+rVV10": 0.185, "PBEsol": 0.209, "RPBE": 0.109}, {"member": "an A step (with a square microfacet) of Pt(111)", "note": "Its own record lists a doubt.", "PBEsol": 0.166, "r²SCAN+rVV10": 0.13, "RPBE": 0.074}], "agreement": {"margin": 0.02, "all methods": {"on_each_member's_sign": {"agree": 3, "disagree": 0}, "on_each_pair's_order": {"agree": 3, "disagree": 0}}, "r²SCAN+rVV10 against PBEsol": {"on_each_member's_sign": {"agree": 3, "disagree": 0}, "on_each_pair's_order": {"agree": 3, "disagree": 0}, "mean_difference": -0.00633, "mean_absolute_difference_as_percent_of_the_mean_size": 15.2, "mean_absolute_difference_in_changes_between_members_as_percent_of_their_mean_size": 61.6}, "RPBE against PBEsol": {"on_each_member's_sign": {"agree": 3, "disagree": 0}, "on_each_pair's_order": {"agree": 3, "disagree": 0}, "mean_difference": -0.0907, "mean_absolute_difference_as_percent_of_the_mean_size": 40.8, "mean_absolute_difference_in_changes_between_members_as_percent_of_their_mean_size": 16.0}}}, {"quantity": "Ehrlich–Schwoebel barrier, by exchange, in eV", "methods_and_checks": ["Plane-wave PAW in the DFT code. Sites and paths were searched on a learned potential that was corrected to each member's first method, and were converged in every semilocal one, while any hybrid's values are single points. The steps lie only four to six rows apart, and wider terraces weren't tried. That, the slab's thinness and its k-mesh can each move a small value by a large part of itself. An Ehrlich–Schwoebel barrier is the descent's saddle less that of the terrace's hop. Against 5 measured barriers along steps, r²SCAN+rVV10's median error is 35% (0.27 eV), and against 10 measured Ehrlich–Schwoebel barriers it is 0.15 eV (120% of their mean size), with 0.68 eV the worst. PBEsol's are 39% and 136%, and RPBE's 30% and 98%. Always guessing the median measured value would err by 18% and 0.05 eV (44%), so both miss our marks. It was noticed afterwards that one measured descent probably counts from a trap at the step's brink. Counted so, r²SCAN+rVV10's median error falls to 0.10 eV (85%), which still misses. Real steps have kinks, at which descent can be easier."], "members": [{"member": "a B step (with a triangular microfacet) of Pt(111)", "note": "Its own record lists a doubt.", "PBEsol": 0.122, "r²SCAN+rVV10": 0.19, "RPBE": 0.161}, {"member": "a close-packed step of Pt(100)", "note": "Its own record lists a doubt.", "r²SCAN+rVV10": -0.249, "PBEsol": -0.359, "RPBE": -0.271}, {"member": "an A step (with a square microfacet) of Pt(111)", "note": "Its own record lists a doubt.", "PBEsol": -0.224, "r²SCAN+rVV10": -0.098, "RPBE": -0.213}], "agreement": {"margin": 0.02, "all methods": {"on_each_member's_sign": {"agree": 3, "disagree": 0}, "on_each_pair's_order": {"agree": 3, "disagree": 0}}, "r²SCAN+rVV10 against PBEsol": {"on_each_member's_sign": {"agree": 3, "disagree": 0}, "on_each_pair's_order": {"agree": 3, "disagree": 0}, "mean_difference": 0.101, "mean_absolute_difference_as_percent_of_the_mean_size": 43.1, "mean_absolute_difference_in_changes_between_members_as_percent_of_their_mean_size": 12.1}, "RPBE against PBEsol": {"on_each_member's_sign": {"agree": 3, "disagree": 0}, "on_each_pair's_order": {"agree": 3, "disagree": 0}, "mean_difference": 0.046, "mean_absolute_difference_as_percent_of_the_mean_size": 19.6, "mean_absolute_difference_in_changes_between_members_as_percent_of_their_mean_size": 16.0}}}, {"quantity": "energy at the step's foot, from the terrace, in eV", "methods_and_checks": ["Plane-wave PAW in the DFT code. Sites and paths were searched on a learned potential that was corrected to each member's first method, and were converged in every semilocal one, while any hybrid's values are single points. The steps lie only four to six rows apart, and wider terraces weren't tried. That, the slab's thinness and its k-mesh can each move a small value by a large part of itself. It is negative where the step's foot binds the adatom more strongly than the terrace does. It wasn't checked against measurements."], "members": [{"member": "a B step (with a triangular microfacet) of Pt(111)", "note": "Its own record lists a doubt.", "PBEsol": -0.932, "r²SCAN+rVV10": -0.914, "RPBE": -0.637}, {"member": "a close-packed step of Pt(100)", "note": "Its own record lists a doubt.", "r²SCAN+rVV10": -0.215, "PBEsol": -0.246, "RPBE": -0.116}, {"member": "an A step (with a square microfacet) of Pt(111)", "note": "Its own record lists a doubt.", "PBEsol": -1.251, "r²SCAN+rVV10": -1.191, "RPBE": -0.955}], "agreement": {"margin": 0.02, "all methods": {"on_each_member's_sign": {"agree": 3, "disagree": 0}, "on_each_pair's_order": {"agree": 3, "disagree": 0}}, "r²SCAN+rVV10 against PBEsol": {"on_each_member's_sign": {"agree": 3, "disagree": 0}, "on_each_pair's_order": {"agree": 3, "disagree": 0}, "mean_difference": 0.0363, "mean_absolute_difference_as_percent_of_the_mean_size": 4.5, "mean_absolute_difference_in_changes_between_members_as_percent_of_their_mean_size": 4.2}, "RPBE against PBEsol": {"on_each_member's_sign": {"agree": 3, "disagree": 0}, "on_each_pair's_order": {"agree": 3, "disagree": 0}, "mean_difference": 0.24, "mean_absolute_difference_as_percent_of_the_mean_size": 29.7, "mean_absolute_difference_in_changes_between_members_as_percent_of_their_mean_size": 16.5}}}, {"quantity": "adsorption energy at the step's foot, in eV", "methods_and_checks": ["Plane-wave PAW in the DFT code. Sites and paths were searched on a learned potential that was corrected to each member's first method, and were converged in every semilocal one, while any hybrid's values are single points. The steps lie only four to six rows apart, and wider terraces weren't tried. That, the slab's thinness and its k-mesh can each move a small value by a large part of itself. An adsorption energy is from the clean slab and the free atom, and is negative where the atom binds. Against 26 measured adsorption energies of metal atoms, nearly all on metals, r²SCAN+rVV10's median error is 26% (0.53 eV; always guessing the measured median gives 15%), and it binds too strongly in 21. That misses our mark of 10%."], "members": [{"member": "a B step (with a triangular microfacet) of Pt(111)", "note": "Its own record lists a doubt.", "PBEsol": -5.656, "r²SCAN+rVV10": -4.935, "RPBE": -4.097}, {"member": "a close-packed step of Pt(100)", "note": "Its own record lists a doubt.", "r²SCAN+rVV10": -5.241, "PBEsol": -5.953, "RPBE": -4.398}, {"member": "an A step (with a square microfacet) of Pt(111)", "note": "Its own record lists a doubt.", "PBEsol": -5.927, "r²SCAN+rVV10": -5.209, "RPBE": -4.38}], "agreement": {"margin": 0.02, "all methods": {"on_each_member's_sign": {"agree": 3, "disagree": 0}, "on_each_pair's_order": {"agree": 2, "disagree": 0, "too_close_to_tell": 1}}, "r²SCAN+rVV10 against PBEsol": {"on_each_member's_sign": {"agree": 3, "disagree": 0}, "on_each_pair's_order": {"agree": 3, "disagree": 0}, "mean_difference": 0.717, "mean_absolute_difference_as_percent_of_the_mean_size": 12.3, "mean_absolute_difference_in_changes_between_members_as_percent_of_their_mean_size": 3.0}, "RPBE against PBEsol": {"on_each_member's_sign": {"agree": 3, "disagree": 0}, "on_each_pair's_order": {"agree": 2, "disagree": 0, "too_close_to_tell": 1}, "mean_difference": 1.55, "mean_absolute_difference_as_percent_of_the_mean_size": 26.6, "mean_absolute_difference_in_changes_between_members_as_percent_of_their_mean_size": 4.0}}}]}